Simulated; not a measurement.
{"formula": "CaLa3", "space_group": "R-3m", "property": "orbital make-up of the electronic states", "method": {"name": "r²SCAN, with Löwdin's projections of the states", "program": "our DFT code", "known_error": "In our tests on 61 crystals, our DFT code and VASP agreed within 0.05 eV on a centre and 1 point on a share nine times in ten, but another choice of orbitals often changes a share by 10 to 60% of itself, and typically moves a centre by 0.1 eV, or by 0.3 for an early metal's d and 0.7 for a metal's p."}, "notes": ["Our DFT code projects the states on free atoms' orbitals, made orthogonal by Löwdin's method, and our own script averages over energy, so counts and shares are approximate."], "caution": "The crystal's structure or ground state is in some doubt; see the notes after the results.", "values": {"filled_shells": null, "shares_at_the_fermi_level_percent": null}, "structure": {"cell": {"a": 3.797, "c": 37.762}, "sites": [["Ca", "3a", 0, 0, 0], ["La", "3b", 0, 0, 0.5], ["La", "6c", 0, 0, 0.2467]], "relaxed_in": "r²SCAN", "starting_structure": "a calculated one from the Alexandria database"}, "ground_state": {"method": "r²SCAN", "program": "our DFT code", "energy_above_hull_meV_per_atom": 26, "magnetic_order": "antiferromagnetic"}, "notes_on_the_results": {"notes": ["A run for this analysis departs from the ground state's: a moment differs by 0.16 μB. So one of the two isn't converged, or they are in different states. For that reason its figures, which follow, don't count as the crystal's values. Filled states per atom, of the shells that this analysis covers, with their centre, and in brackets their mean energies around the 10% and the 90% mark: La 5d, 2.4 electrons at −0.79 eV (−1.53 to −0.14); La 4f, 0.1 electrons at −0.49 eV (−1.15 to −0.05). Energies are from the Fermi level, and states are counted down to −12 eV, or −17 for La 5d. A shell may have gaps between its marks, and a little weight in a distant band can pull either one far out. The d shell of La is wide enough to take in part of its neighbours' states, so its count can be too high. The f shell of La is empty in the free atom, so what is counted in it is mixed in from other states, and depends much on the projection.", "A run for this analysis departs from the ground state's: a moment differs by 0.16 μB. So one of the two isn't converged, or they are in different states. For that reason its figures, which follow, don't count as the crystal's values. States at the Fermi level, per eV and per atom of each element: Ca 3d 0.726, La 5d 1.409 and La 4f 0.131. So the states there are 12% Ca 3d, 69% La 5d, 6% La 4f and 12% in other orbitals. The d shells of Ca and La are wide enough to take in part of their neighbours' states, so their shares can be too high. The f shell of La is empty in the free atom, so its share depends much on the projection. All the states, of both spins, per eV and atom: 1.526 at the Fermi level. Below it they average 1.600 over 0.3 eV and 1.452 over 1.5 eV, and above it 1.464 and 1.821. Within 1.5 eV of the Fermi level, and averaged over about 0.1 eV, that density is highest (2.58) at +1.20 eV. It is lowest (1.00) at the lower end of that range.", "The remaining notes are on the crystal's structure and ground state.", "Only some starts reach its moments, and DFT often gives such a metal moments that the real one lacks, so this one's may not be real."]}, "run_times": {"this_property": ["Our DFT code, r²SCAN single point with density of states, 6 runs (8 atoms, 20×20×20 k-mesh for the density of states, spin-polarised): from 3.4 min (11×11×11 k-mesh) to 9.4 min (16×16×16 k-mesh) on 16 vCPUs, summing to 36 min.", "Our DFT code, r²SCAN single point with density of states, 2 runs (8 atoms, 16×16×16 k-mesh, 20×20×20 k-mesh for the density of states, spin-polarised): 4.2 to 4.6 min each on 32 vCPUs (AMD EPYC).", "Together these used 14 vCPU-hours.", "Of these, the runs added for the analysis of the shells (methods run: r²SCAN) used 7.0 vCPU-hours.", "Of these, the runs added for the analysis of the Fermi level (methods run: r²SCAN) used 7.2 vCPU-hours.", "A calculation may also rest on runs that weren't added for it."]}}